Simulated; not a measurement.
{"formula": "Cu2WSe4", "space_group": "P-42m", "property": "Seebeck coefficient against doping and temperature", "of": {"carriers": "electrons"}, "method": {"name": "Boltzmann equation at a constant relaxation time, on r²SCAN's bands with spin–orbit coupling and without rVV10", "program": "The DFT code and BoltzTraP2 26.3.1", "known_error": "In our only tests with gaps over 1 eV in r²SCAN, on three oxides and TiCoSb, whose gaps reach 2.2 eV, it fell short of all 14 measured coefficients, typically by a third."}, "notes": ["BoltzTraP2 interpolated the bands from 187 k-points that symmetry leaves distinct, and misses further points near the edges by about 1 meV.", "Each mass is that of one parabolic band with as many electrons and the same conductivity or Seebeck coefficient. Those are of the electrons alone, and count the undoped crystal's own among them.", "The values without an axis are for grains of all orientations side by side.", "While one sign of carrier conducts, the coefficient depends on how the relaxation time changes with energy, and not on its length. The second set of values has scattering in proportion to the density of states, which in doped crystals missed measurements by more, nearly always falling short, and sometimes had the wrong sign.", "The highest power factor is sought among the dopings of 10¹⁷ to 10²¹ per cm³ that give the coefficient the carriers' own sign, and leave the Fermi level within 0.5 eV of the gap.", "Doping only moves the Fermi level in the static crystal's bands, which is crude at 10²¹ per cm³. Phonon drag and polarons are left out, and whether the crystal can be so doped or so heated isn't calculated.", "The remaining notes are on the crystal's structure and ground state.", "r²SCAN+rVV10 puts Cu's and Ag's filled d levels too high, so such a compound's gap is typically 0.6 to 1.1 eV too narrow, and can close."], "caution": "Some of these results are doubtful; see the notes after them.", "values": {"net_doping_per_cm3": [1e+18, 1e+19, 1e+20, 1e+21], "seebeck_coefficient_microvolt_per_K": {"300 K": [-564, -366, -177, -50], "600 K": [-650, -452, -257, -92], "900 K": [-489, -500, -307, -128]}, "seebeck_coefficient_with_scattering_by_density_of_states_microvolt_per_K": {"300 K": [-521, -324, -138, -16], "600 K": [-597, -399, -205, -38], "900 K": [-512, -442, -247, -65]}, "seebeck_coefficient_by_axis_microvolt_per_K": {"a": {"300 K": [-559, -362, -174, -42], "600 K": [-642, -444, -249, -79], "900 K": [-391, -487, -295, -115]}, "c": {"300 K": [-568, -371, -181, -57], "600 K": [-658, -460, -266, -105], "900 K": [-606, -513, -318, -139]}}, "conductivity_over_relaxation_time_1e18_per_ohm_m_s": {"300 K": [0.025, 0.25, 2.5, 23], "600 K": [0.024, 0.24, 2.4, 21], "900 K": [0.029, 0.22, 2.1, 18]}, "conductivity_over_relaxation_time_by_axis_1e18_per_ohm_m_s": {"a": {"300 K": [0.02, 0.2, 2.1, 17], "600 K": [0.019, 0.19, 1.9, 15], "900 K": [0.023, 0.17, 1.6, 13]}, "c": {"300 K": [0.033, 0.33, 3.4, 34], "600 K": [0.034, 0.34, 3.4, 32], "900 K": [0.039, 0.32, 3.2, 29]}}, "undoped_seebeck_coefficient_microvolt_per_K": {"600 K": 58, "900 K": 44}, "undoped_seebeck_coefficient_with_scattering_by_density_of_states_microvolt_per_K": {"600 K": -164, "900 K": -140}, "undoped_seebeck_coefficient_by_axis_microvolt_per_K": {"a": {"600 K": 277, "900 K": 218}, "c": {"600 K": -382, "900 K": -280}}, "undoped_conductivity_over_relaxation_time_1e18_per_ohm_m_s": {"600 K": 0.00034, "900 K": 0.019}, "undoped_conductivity_over_relaxation_time_by_axis_1e18_per_ohm_m_s": {"a": {"600 K": 0.00034, "900 K": 0.019}, "c": {"600 K": 0.00034, "900 K": 0.02}}, "undoped_carriers_of_each_sign_per_cm3": {"600 K": 6800000000000000.0, "900 K": 4.2e+17}, "fermi_level_above_the_conduction_band_bottom_eV": {"300 K": [-0.11, -0.05, 0.03, 0.2], "600 K": [-0.27, -0.15, -0.02, 0.18], "900 K": [-0.44, -0.27, -0.09, 0.15]}, "conductivity_mass_in_electron_masses": {"300 K": [1.1, 1.1, 1.1, 1.2], "600 K": [1.2, 1.2, 1.2, 1.3], "900 K": [1.3, 1.3, 1.3, 1.5]}, "seebeck_mass_in_electron_masses": {"300 K": [1.7, 1.7, 1.7, 1.7], "600 K": [1.7, 1.7, 1.7, 1.6], "900 K": [1.7, 1.7, 1.7, 1.6]}, "highest_power_factor_over_relaxation_time_1e10_W_per_m_K2_s": {"300 K": 8.3, "600 K": 21, "900 K": 32}, "doping_at_that_power_factor_per_cm3": {"300 K": 2e+20, "600 K": 4e+20, "900 K": 6e+20}, "seebeck_coefficient_at_that_power_factor_microvolt_per_K": {"300 K": -133, "600 K": -148, "900 K": -163}, "gap_of_these_bands_eV": 1.06}, "structure": {"cell": {"a": 5.511, "c": 5.514}, "sites": [["Cu", "2e", 0.5, 0, 0], ["W", "1a", 0, 0, 0], ["Se", "4n", 0.2433, 0.2433, 0.2559]], "relaxed_in": "r²SCAN+rVV10", "starting_structure": "a calculated one from the Alexandria database"}, "ground_state": {"method": "r²SCAN+rVV10", "program": "dft", "energy_above_hull_meV_per_atom": 14, "magnetic_order": "none"}, "notes_on_the_results": {"notes": ["The undoped crystal's own electrons and holes change the coefficient by 10 μV/K or more up to 10¹⁸ per cm³ at 900 K, and the second set's often at heavier doping and lower temperature too. Those values hang on the gap, and on giving electrons and holes the same relaxation time. r²SCAN usually makes a gap too narrow. HSE06 gives these bands a gap of 1.59 eV.", "The bands have a gap of 1.06 eV, against a gap of 1.10 eV without spin–orbit coupling.", "Within 0.3 eV of their bottom, the conduction bands have minima at X (2 valleys). Valleys with a barrier of under 15 meV between them count as one.", "The undoped values hang on the gap, and the coefficient above all on the assumption that electrons and holes have the same relaxation time. At 600 and 900 K the two sets disagree even in its sign, so the bands alone don't settle it. At 600 K they hold only for a perfect crystal, since a real one's defects can outnumber so few carriers. At 300 K the gap is too wide for the sums to give them.", "The remaining notes are on the crystal's structure and ground state.", "Another structure of this formula, one from the Materials Project in space group I-42m, lies 8 meV per atom below the crystal."]}, "run_times": {"this_property": ["r²SCAN single point, 2 runs (7 atoms): 7 s (48 k-points) and 16 s (250 k-points) on 4 vCPUs (AMD EPYC).", "r²SCAN single point with band energies, 2 runs (7 atoms, 48 k-points): 15 s (bands at 59 k-points) and 19 s (bands at 22 k-points) on 4 vCPUs (AMD EPYC).", "r²SCAN+SOC single point with band energies, 3 runs (7 atoms, 48 k-points): from 23 s (bands at 128 k-points) to 36 s (bands at 63 k-points) on 16 vCPUs, summing to 95 s.", "BoltzTraP2, band interpolation and Boltzmann transport (7 atoms, 14 bands, 187 irreducible k-points): 7 s on 4 vCPUs (AMD EPYC).", "BoltzTraP2, band interpolation and search for valleys (7 atoms, 14 bands, 187 irreducible k-points): 3 s on 4 vCPUs (AMD EPYC).", "Together these used 30 vCPU-minutes."]}}